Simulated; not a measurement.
{"formula": "MgNiP", "space_group": "Pnma", "property": "optical response and colour of a metal", "method": {"name": "r²SCAN", "program": "dft", "known_error": "In our tests on 21 metals, its reflectance near 633 nm missed the measured one by 4 percentage points in the median, but by 19 to 28 in copper, TiN and AuAl₂, and in an earlier test by 38 in VN."}, "notes": ["The spectrum is that of independent particles, without local fields or spin–orbit coupling. The free electrons' damping isn't calculated, but taken as 0.1 eV. The transitions between bands are smeared by 0.1 eV, and their lifetimes, which would smooth peaks and dips, are left out.", "A reflectance is a flat surface's at normal incidence, and the colour is that of its mirror reflection in daylight. They and ε are means over polarisations. The film is free-standing and has that mean ε, and the sunlight is AM1.5G. The sphere is far smaller than the wavelength, and a value for a range is a mean over photon energy. The dip is the lowest clear local minimum from 390 to 750 nm, and its place is only rough.", "The lowest plasmon is taken as the first energy at which ε₁ rises through zero with an ε₂ under 2, or under 5 if that zero is sharp. The strongest peak of energy loss can lie far higher."], "values": {"unscreened_plasma_energy_of_free_electrons_eV": 3.9, "least_unscreened_plasma_energy_over_polarisations_eV": 2.38, "polarisation_of_plasmon_and_onset": "along b", "lowest_plasmon_eV": 1.8, "interband_onset_eV": null, "width_of_clear_window_above_plasmon_eV": 0.0, "reflectance_percent": {"450 nm": 43, "550 nm": 33, "633 nm": 29, "650 nm": 29}, "permittivity_at_633_nm": {"ε1": 6.8, "ε2": 6.1}, "dip_in_reflectance": {"wavelength_nm": 660, "reflectance_percent": 29}, "interband_ε2": {"0.5 eV": 44, "0.75 eV": 20, "1 eV": 15, "1.25 eV": 14, "1.5 eV": 7.4, "2 eV": 6.2, "3 eV": 12, "5 eV": 9.0}, "colour_CIELAB": {"L*": 65, "a*": -1, "b*": -11, "C*": 11}, "sunlight_absorbed_by_an_opaque_piece_percent": 53, "daylight_through_a_10_nm_film_percent": 43, "width_of_hyperbolic_range_eV": 0.02, "absorption_of_a_small_sphere_in_water_um2_per_um3": {"400 to 700 nm": 12, "700 to 1350 nm": 12}, "mean_interband_ε2_from_800_to_2500_nm": 18}, "structure": {"cell": {"a": 6.248, "b": 3.812, "c": 6.766}, "sites": [["Mg", "4c", 0.0096, 0.25, 0.1854], ["Ni", "4c", 0.1549, 0.25, 0.5662], ["P", "4c", 0.2849, 0.25, 0.8878]], "relaxed_in": "r²SCAN", "starting_structure": "a calculated one from the Open Quantum Materials Database"}, "ground_state": {"method": "r²SCAN", "program": "dft", "energy_above_hull_meV_per_atom": 23, "magnetic_order": "none"}, "notes_on_the_results": {"notes": ["The free electrons' plasma energy is 3.90 eV (2.4 along a, 5.3 along b and 3.4 along c). The plasmon is given for light polarised along b, where the crystal conducts best. With the transitions between bands, the lowest plasmon lies at 1.80 eV, where that polarisation's ε₁ rises through zero and ε₂, with the free electrons' part, is 3.3. With such a loss a zero counts only if its width is under a fifth of its energy, and this one's width is 0.30 eV. By axis, the lowest plasmons are: none under 8 eV (a zero at 0.80 eV is too damped) along a, 1.80 eV along b and none under 8 eV (a zero at 1.65 eV is too damped) along c.", "Up to 8 eV, the mean ε₂ of the transitions between bands has local peaks of 14 at 2.7 eV and 10 at 6.6 eV. For light polarised along b, the ε₂ of the transitions between bands is already over 1 at 0.3 eV, the lowest energy that is looked at, so no onset is given. It is over 1 at the plasmon, so no clear window, in which it would stay under 1, opens there.", "At 633 nm, by axis, ε is 14 + 5.4i along a, 2.9 + 3.6i along b and 3.9 + 9.2i along c. Depending on the polarisation, it reflects 35% along a, 18% along b and 35% along c, a contrast of 17 points.", "Between 0.5 and 5 eV, a small sphere of it in water absorbs with its most prominent peak at 1.68 eV, where its cross-section for each volume is 23 μm² per μm³ and ε is −2.9 + 3.7i for the polarisation that absorbs most. By 5 eV that cross-section has risen further, to 50. The sphere's plasmon needs ε₁ near −3.5 and a small ε₂.", "From 4.13 eV to 5.73 eV, ε₁ is negative for one polarisation and positive for another, and that is the widest of several such stretches. But to count as hyperbolic it has to be larger in size than ε₂ in both, and no such range is 0.05 eV wide. Within that stretch it comes nearest at 5.24 eV, where ε is −1.3 + 9.1i along a, −0.36 + 8.0i along b and 1.4 + 7.4i along c."]}, "run_times": {"this_property": ["r²SCAN single point with independent-particle optics (12 atoms, 360 k-points, 180-point k-mesh for the optics, 139 bands, k·p interpolation between the k-points): 95 s on 4 vCPUs (AMD EPYC)."]}}